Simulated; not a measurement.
{"material": "amorphous Ni₈₀Al₁₄P₆", "nominal_atomic_percent": {"Al": 14.0, "Ni": 80.0, "P": 6.0}, "how_its_cells_were_made": "The learned potential PET-MAD-S 1.6 cooled 6 melts of about 100 atoms (starting temperature 1700 to 1800 K) at 19 to 180 K/ps, with its pressure corrected to DFT's, to 45% of their starting temperature, and then to 300 K in a few ps. VASP, in r²SCAN at one k-point, with collinear spin from a ferromagnetic start, then relaxed each glass's atoms and volume at 0 K. So fast a quench leaves more disorder than a real glass has, and the composition may really crystallise or unmix.", "cell": "Number 3 of 6. One cell's values scatter about the glass's.", "atoms_in_the_cell": {"Al": 14, "Ni": 80, "P": 6}, "structure": {"method": "A learned potential's quench, relaxed in r²SCAN by VASP.", "cubic_cell_side_angstrom": 10.33, "positions_angstrom": {"Al": [[0.82, 7.33, 10.21], [0.6, 4.54, 9.11], [2.86, 0.11, 0.61], [6.98, 7.32, 9.02], [0.64, 1.49, 6.22], [7.16, 9.14, 5.17], [4.36, 2.43, 7.68], [2.39, 8.59, 8.05], [4.61, 3.76, 1.07], [9.4, 5.94, 5.63], [7.98, 3.82, 1.29], [7.34, 2.82, 7.39], [7.48, 10.09, 1.94], [4.5, 5.81, 9.57]], "Ni": [[6.2, 5.08, 7.96], [6.58, 5.51, 0.32], [6.16, 4.63, 2.75], [2.39, 6.29, 8.57], [3.16, 1.53, 5.79], [2.13, 9.66, 5.86], [4.75, 7.62, 8.05], [9.71, 3.8, 7.12], [8.55, 4.24, 3.76], [9.37, 0.11, 0.46], [7.69, 7.93, 1.04], [7.38, 4.64, 5.78], [8.39, 3.99, 9.25], [0.42, 3.86, 4.95], [2.11, 2.45, 3.73], [9.84, 7.59, 1.82], [1.0, 9.9, 9.63], [6.77, 2.76, 4.04], [8.1, 0.66, 4.19], [3.82, 4.18, 3.33], [8.66, 1.8, 2.19], [6.96, 6.54, 4.27], [3.88, 1.62, 2.27], [2.47, 0.69, 8.01], [2.36, 5.37, 0.41], [1.95, 0.1, 3.45], [3.07, 7.95, 0.05], [9.12, 8.51, 9.25], [5.2, 3.66, 5.7], [6.22, 2.04, 1.44], [10.29, 5.87, 3.44], [5.89, 8.63, 3.13], [6.03, 1.2, 5.86], [1.21, 9.13, 1.52], [8.48, 5.78, 7.81], [8.88, 8.22, 6.71], [4.4, 10.06, 6.95], [10.0, 2.8, 0.34], [6.87, 9.68, 9.97], [0.98, 8.25, 3.75], [9.89, 1.73, 8.46], [8.36, 0.51, 6.6], [0.01, 1.46, 3.94], [7.84, 1.79, 10.03], [0.82, 7.63, 5.99], [3.55, 8.69, 2.38], [5.14, 10.16, 1.24], [5.38, 7.88, 0.44], [8.96, 7.85, 4.13], [0.13, 6.91, 8.05], [8.73, 2.56, 5.4], [9.71, 9.82, 2.79], [0.86, 1.19, 1.63], [8.95, 6.24, 10.08], [2.77, 3.86, 5.48], [6.01, 3.31, 9.53], [5.89, 0.7, 3.39], [1.82, 3.07, 7.52], [8.25, 5.98, 2.23], [4.49, 9.7, 9.25], [1.94, 6.89, 2.11], [6.9, 7.01, 6.61], [4.23, 6.09, 1.65], [2.1, 5.95, 4.45], [1.31, 5.3, 6.73], [6.13, 1.04, 8.4], [6.63, 9.23, 7.53], [5.08, 8.19, 5.6], [4.5, 6.48, 4.0], [1.63, 1.97, 9.71], [2.25, 3.13, 1.29], [0.07, 5.16, 1.11], [4.13, 10.07, 4.47], [3.23, 3.73, 9.37], [3.14, 6.95, 6.33], [10.02, 9.77, 5.15], [0.11, 3.37, 2.61], [0.22, 9.7, 7.46], [3.8, 4.85, 7.34], [4.32, 1.68, 10.06]], "P": [[3.03, 8.13, 4.45], [8.42, 0.12, 8.67], [6.2, 6.75, 2.21], [4.51, 2.21, 4.24], [5.22, 5.86, 5.99], [1.8, 4.77, 2.65]]}}, "density": {"method": "The volume that VASP's r²SCAN gave after the learned potential's quench.", "known_error": "Against 31 measured amorphous metals it was 3% high on average, and its root-mean-square error in a change was 9%.", "g_per_cm3": 7.92}}